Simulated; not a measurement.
{"formula": "Mg2ScCr3S8", "space_group": "R-3m", "property": "electronic permittivity and Born charges", "method": {"name": "HSE06 perturbation theory, with the ions held, on the structure from r²SCAN, in its magnetic order", "program": "dft", "known_error": "In our tests of HSE06 on 15 magnetic insulators, beside four in which it gave no value or didn't finish, the electronic permittivity was typically 6% from the measured one, and no crystal's mean error was much over 10%, except in two compounds of Eu, whose values were 20 and 51% too high."}, "notes": ["The indices and the reflectance, at normal incidence, hold well below the gap and above the vibrations, and the polarisability is by Clausius and Mossotti's relation. A single permittivity is a mean over directions, and the single index and the reflectance follow from the mean electronic permittivity. The principal indices are listed lowest first, and the birefringence is their spread.", "Tensors have x along a and y in the plane of a and b, and a Born tensor is that of the atom at its site's listed position, with a row for each direction of the field. An element's sites are numbered in the structure's order.", "The structure's stability wasn't tested in HSE06.", "The remaining notes are on the crystal's structure and ground state.", "r²SCAN can choose the wrong magnetic order, or give one to a crystal that really has none."], "caution": "The crystal's structure or ground state is in some doubt; see the notes after the results.", "values": {"electronic_permittivity": 6.24, "refractive_index": 2.5, "principal_refractive_indices": [2.439, 2.528, 2.528], "birefringence": 0.09, "reflectance_below_the_gap": 0.183, "electronic_polarisability_Å3_per_formula_unit": 41.5, "electronic_permittivity_tensor": [[6.39, 0, 0], [0, 6.39, 0], [0, 0, 5.95]], "born_charges_e": [{"site": "Mg", "mean": 2.29, "tensor": [[2.18, 0, 0], [0, 2.18, 0], [0, 0, 2.5]]}, {"site": "Sc", "mean": 3.52, "tensor": [[2.42, 0, 0], [0, 2.42, 0], [0, 0, 5.72]]}, {"site": "Cr", "mean": 2.29, "tensor": [[1.81, 0, 0], [0, 3.59, -0.6], [0, -0.56, 1.48]]}, {"site": "S1", "mean": -1.76, "tensor": [[-1.82, 0, 0], [0, -1.82, 0], [0, 0, -1.65]]}, {"site": "S2", "mean": -1.91, "tensor": [[-1.79, -0.15, 0.04], [-0.15, -1.96, -0.02], [0.1, -0.06, -1.97]]}]}, "structure": {"cell": {"a": 7.28, "c": 17.864}, "sites": [["Mg", "6c", 0, 0, 0.3756], ["Sc", "3a", 0, 0, 0], ["Cr", "9d", 0.5, 0, 0.5], ["S", "6c", 0, 0, 0.2374], ["S", "18h", 0.1549, 0.8451, 0.0919]], "relaxed_in": "r²SCAN", "starting_structure": "a calculated one from the Materials Project"}, "ground_state": {"method": "r²SCAN", "program": "dft", "energy_above_hull_meV_per_atom": 21, "magnetic_order": "antiferromagnetic"}, "notes_on_the_results": {"notes": ["The remaining notes are on the crystal's structure and ground state.", "Without a U, the gap in r²SCAN of a compound with moments on an open d shell can be several times too narrow."]}, "run_times": {"this_property": ["HSE06 single point (28 atoms, 16 k-points, spin-polarised): 67 s on 16 vCPUs (AMD EPYC).", "HSE06 DFPT permittivity and Born charges with their ground state (28 atoms, 16 k-points, further k-points of its own for the field's response, spin-polarised): 13 min on 32 vCPUs (Intel Xeon).", "Together these used 7.4 vCPU-hours."]}}